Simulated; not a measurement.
{"formula": "La2C", "space_group": "Fd-3m", "property": "Bader charges", "method": {"name": "r²SCAN, with Bader's analysis of the density", "program": "our DFT code", "known_error": "In our tests on over 100 crystals, our DFT code's and VASP's mean charges of an element differed by 0.01 e in the median, and by about 0.3 e at most, in perchlorates, where our DFT code's match a calculation with all the electrons."}, "notes": ["A Bader charge is not an oxidation state: in a salt it's usually smaller, and in an alloy it also counts how the atoms share the space.", "Our own script averages the atoms' charges, and gives any maximum of the density on a bond between two like atoms of a non-metal or metalloid to those atoms.", "Electrons between the atoms, as in an electride, count as an atom's unless the density has a maximum there.", "The remaining notes are on the crystal's structure and ground state.", "r²SCAN can give a metal moments that are too large, or that the real one lacks, and can choose the wrong order."], "caution": "The crystal's structure or ground state is in some doubt; see the notes after the results.", "values": {"mean_charges_e": {"La": 1.05, "C": -2.01}, "mean_basin_volumes_Å3": {"La": 30.8, "C": 19.6}, "electrons_outside_the_atoms_per_formula_unit": 0.09}, "structure": {"origin_choice": 2, "cell": {"a": 10.981}, "sites": [["La", "32e", 0.2406, 0.2406, 0.2406], ["C", "16c", 0, 0, 0]], "relaxed_in": "r²SCAN", "starting_structure": "a calculated one from the Alexandria database"}, "ground_state": {"method": "r²SCAN", "program": "our DFT code", "energy_above_hull_meV_per_atom": 49, "magnetic_order": "ferromagnetic", "kind_of_order_is_decided_in_this_method": false}, "notes_on_the_results": {"notes": ["The density has maxima away from the nuclei, whose 0.09 electrons per formula unit belong to no atom.", "The remaining notes are on the crystal's structure and ground state.", "The crystal lies 49 meV per atom above another structure of this formula, one built by analogy with a form of Sm₂C, in space group R-3m.", "The magnetic order is undecided, since a rougher run with opposed spins, which are slight within the atomic spheres, ended near or below parallel spins and wasn't followed up.", "A distortion to a lower symmetry shifts atoms by up to 0.02 Å, which is averaged out in the structure that is given."]}, "run_times": {"this_property": ["Our DFT code, r²SCAN single point with Bader charges (12 atoms, 7×7×7 k-mesh, spin-polarised): 8.5 min on 4 vCPUs (Intel Xeon)."]}}